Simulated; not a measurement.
{"formula": "Na3CeSn2S6", "space_group": "C2/m", "property": "plasma frequency and Fermi velocity", "method": {"name": "r²SCAN", "program": "The DFT code and BoltzTraP2 26.3.1", "known_error": "In our tests on 28 metals, its plasma frequencies missed the measured ones by 13% in the median and were mostly too high, most of all in the magnets Fe and FeSn, at 1.7 and 2.6 times the measured."}, "notes": ["BoltzTraP2 interpolated the bands from 595 irreducible k-points. The sums over the Fermi surface are at 300 K, without spin–orbit coupling. The plasma frequency is Drude's, unscreened. All electrons are taken to have one mean free path λ, which isn't calculated. Correlations that make electrons heavier are left out.", "These are the figures of the magnetic order that is given, and can change much with that order.", "Where Ce's 4f states lie at the Fermi level, their correlation can make the real velocity and plasma frequency far lower.", "The remaining notes are on the crystal's structure and ground state.", "r²SCAN leaves the 4f electron of trivalent Ce at the Fermi level, which can make an insulator a metal. A partly filled 4f shell has several states in r²SCAN, and a calculation can end in one that is up to 0.1 eV per atom above the lowest."], "caution": "The crystal's structure or ground state is in some doubt; see the notes after the results.", "values": {"plasma_frequency_eV": 1.43, "rms_fermi_velocity_1e5_m_per_s": 1.96, "resistivity_times_mean_free_path_1e-16_ohm_m2": 57.2, "lowest_plasma_frequency_eV": 0.53, "highest_plasma_frequency_eV": 1.71, "resistivity_times_mean_free_path_along_best_axis_1e-16_ohm_m2": 40.4, "resistivity_times_mean_free_path_along_worst_axis_1e-16_ohm_m2": 309, "spin_polarisation_of_current_percent": -65}, "structure": {"cell": {"a": 6.986, "b": 12.094, "c": 6.982, "beta": 109.44}, "sites": [["Na", "2a", 0, 0, 0], ["Na", "4g", 0, 0.3292, 0], ["Ce", "2d", 0, 0.5, 0.5], ["Sn", "4h", 0, 0.166, 0.5], ["S", "4i", 0.2455, 0, 0.7295], ["S", "8j", 0.2416, 0.3345, 0.7291]], "relaxed_in": "r²SCAN", "starting_structure": "a calculated one from the Alexandria database"}, "ground_state": {"method": "r²SCAN", "program": "dft", "energy_above_hull_meV_per_atom": 69, "magnetic_order": "ferromagnetic", "kind_of_order_is_decided_in_this_method": false}, "notes_on_the_results": {"notes": ["The plasma frequency is 1.71 eV along a, 1.71 along b and 0.53 normal to the ab plane, with a root mean square of 1.43.", "The resistivity times λ is 40.4 × 10⁻¹⁶ Ω m² along b, 40.9 at 2° from a and 309 at 2° from the normal to the ab plane, with a harmonic mean of 57.2.", "The mean plasma frequency is 0.60 eV for the majority spin and 1.30 eV for the minority spin, which add in squares. In these sums the two spins have 0.28 and 0.19 states per eV and atom, with root-mean-square velocities of 1.07 and 2.78 × 10⁵ m/s. With one relaxation time, the current's spin polarisation is 65%, in favour of the minority spin.", "The remaining notes are on the crystal's structure and ground state.", "The magnetic order is undecided, since the lowest states are too close to rank with confidence. DFT often gives a metal weak moments that the real one lacks, so this one's may not be real."]}, "run_times": {"this_property": ["r²SCAN single point with band energies, 5 runs (12 atoms, 288 k-points, spin-polarised): from 26 s (bands at 320 k-points) to 66 s (bands at 595 k-points) on 16 vCPUs, summing to 3.6 min.", "BoltzTraP2, band interpolation and Boltzmann transport, 3 runs (12 atoms, 8 bands): from 2 s (88 irreducible k-points) to 4 s (595 irreducible k-points) on 4 vCPUs (AMD EPYC), summing to 8 s.", "Together these used 58 vCPU-minutes."]}}